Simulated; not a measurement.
{"formula": "CsK2Pt3P2", "space_group": "R-3m", "property": "relaxed structure and formation energy", "method": {"name": "r²SCAN+rVV10", "program": "our DFT code"}, "notes": ["A learned potential took the relaxation's first steps, and DFT finished it. No distortion of lower symmetry was looked for, except any that an order of spins or orbitals brings, so the crystal may be unstable against one.", "The values with spin–orbit coupling rest on a further run, with no atom moved. All the others leave it out. In our tests on six compounds, our DFT code and VASP differed by 0.01 eV per atom on average in the coupling's effect on the formation energy.", "The hull is built from a list of measured and predicted phases of these elements, in the same method. Most of those were relaxed by a learned potential and then loosely by DFT, which in a few left the potential's cell as it was.", "In our tests the cohesive energies of 22 transition metals missed by 0.4 eV per atom on average, and a compound carries its elements' errors in proportion.", "The states at the Fermi level are averaged over about 0.1 eV.", "The formation energy is relative to bcc Cs, bcc K, fcc Pt and black P (measured enthalpies usually start from red P or else from white P, which lies higher).", "Our list of phases has no other structure of this formula, so none was compared."], "structure": {"cell": {"a": 5.648, "c": 20.798}, "sites": [["Cs", "3a", 0, 0, 0], ["K", "6c", 0, 0, 0.4138], ["Pt", "9d", 0.5, 0, 0.5], ["P", "6c", 0, 0, 0.2477]], "relaxed_in": "r²SCAN+rVV10", "before_relaxation": {"source": "a calculated one from the Open Quantum Materials Database", "space_group": "R-3m", "cell": {"a": 5.761, "c": 21.12}, "sites": [["Cs", "3a", 0, 0, 0], ["K", "6c", 0, 0, 0.4147], ["Pt", "9d", 0.5, 0, 0.5], ["P", "6c", 0, 0, 0.246]]}}, "values": {"formation_energy_eV_per_atom": -0.608, "energy_above_hull_meV_per_atom": 5, "cohesive_energy_eV_per_atom": 4.12, "band_gap_eV": 0.0, "states_at_fermi_level_per_eV_per_atom": 0.6, "unenhanced_sommerfeld_coefficient_mJ_per_K2_per_mol_of_atoms": 1.42, "density_g_per_cm3": 7.44, "volume_Å3_per_atom": 23.94, "magnetic_order": "none", "formation_energy_with_spin_orbit_eV_per_atom": -0.583, "band_gap_with_spin_orbit_eV": 0.0, "states_at_fermi_level_with_spin_orbit_per_eV_per_atom": 0.6, "dimensions_of_bonding": 3, "is_polar": false, "nearest_neighbours_Å": {"Pt–P": 2.34, "K–P": 3.26, "Cs–K": 3.67}, "neighbours": {"Cs": "6 K at 3.67 Å, 6 P at 3.72 Å and 6 Pt at 3.83 Å [CsP₆ octahedron, angles 81 to 99°]", "K": "4 P (3 at 3.26 and 1 at 3.46 Å), 6 Pt at 3.34 Å, 1 K at 3.58 Å and 3 Cs at 3.67 Å", "Pt": "2 P at 2.34 Å (180° apart), 4 Pt at 2.82 Å, 4 K at 3.34 Å and 2 Cs at 3.83 Å", "P": "3 Pt at 2.34 Å, 4 K (3 at 3.26 and 1 at 3.46 Å) and 3 Cs at 3.72 Å"}, "lowest_mixture_of_other_formulas": [{"formula": "KPt2P", "space_group": "C2", "share_of_atoms": 0.5, "formation_energy_eV_per_atom": -0.639, "structure_is_from": "our own calculations"}, {"formula": "Cs2PtP", "space_group": "Amm2", "share_of_atoms": 0.25, "formation_energy_eV_per_atom": -0.594, "structure_is_from": "Alexandria"}, {"formula": "K2PtP", "space_group": "P-6m2", "share_of_atoms": 0.25, "formation_energy_eV_per_atom": -0.58, "structure_is_from": "Alexandria"}], "energy_above_that_mixture_meV_per_atom": 5}, "notes_on_the_results": {"notes": ["The relaxed crystal is itself among the listed phases, one from OQMD.", "No lower state came from starting with parallel or opposed spins."], "on_the_method": {"known_error": "On compounds with a large volume per atom in our tests, it missed measured formation enthalpies by 0.06 eV per atom and volumes by 1.7% on average. Its competing phases and elements may have used any of our builds. Put on one zero, their energies agreed within 0.13 meV per atom in nine of ten, but about one magnetic run in fifty ended in another state."}}, "run_times": {"relaxation_and_ground_state": ["The learned potential PET-MAD, first guess at the structure, which DFT may not use (8 atoms): 15 s on 4 vCPUs (AMD EPYC).", "Our DFT code, r²SCAN+rVV10 single point, 6 runs (8 atoms): from 7 s (200 k-points, light settings) to 20 s (196 k-points, spin-polarised, light settings) on 4 vCPUs (Intel Xeon), summing to 81 s.", "Our DFT code, r²SCAN+rVV10 single point, 5 runs: from 7 s (8 atoms, 675 k-points) to 22 s (16 atoms, 100 k-points, spin-polarised, light settings) on 16 vCPUs (Intel Xeon), summing to 71 s.", "Our DFT code, r²SCAN+rVV10 relaxation (8 atoms, 196 k-points, 6 steps): 7 s on 16 vCPUs (AMD EPYC).", "Our DFT code, r²SCAN+rVV10 single point with band energies (8 atoms, 245 k-points, bands at 154 k-points): 8 s on 16 vCPUs (AMD EPYC).", "Our DFT code, r²SCAN+rVV10 single point with density of states (8 atoms, 108 k-points, 864-point k-mesh for the density of states): 8 s on 16 vCPUs (Intel Xeon).", "Our DFT code, r²SCAN+rVV10+SOC single point with density of states (8 atoms, 108 k-points, 864-point k-mesh for the density of states): 22 s on 16 vCPUs (Intel Xeon).", "Together these used 37 vCPU-minutes."]}}